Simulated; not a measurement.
{"formula": "CaMnTi2O6", "space_group": "P4_2mc", "property": "spontaneous polarisation and its reversal", "method": {"name": "r²SCAN+U (U = 1.7 eV on Mn and 1.4 eV on Ti), by the Berry phase along a path from a relaxed non-polar structure, at 0 K", "program": "The DFT code, with our own scripts for that structure, the path, the branch and the barrier", "known_error": "In our tests on 22 ferroelectric phases, the polarisation at 0 K was typically 28% from the one measured at finite temperature and usually too high, by half or more in all five with barriers under 5 meV per atom. At worst it was 6.6 times the measured one in SrBi₂Ta₂O₉ and 3.5 times in Sn₂P₂S₆, or 1.9 and 2.3 times other published values, which we took up only after seeing those misses. No measurement tests the barrier or the field."}, "notes": ["The polarisation is the change from the reference, a non-polar structure halfway to the reversed crystal, on the one branch that the Berry phase follows over 6 points of a path from there to the crystal, which are interpolated and not relaxed. It is the charge that this route carries, and one that moves other atoms, or turns whole molecules, can give another size or the opposite sign.", "The reference was relaxed with its symmetry held, and is given with its own axes, origin and order of sites.", "The shifts of the crystal's sites run from the reference to the crystal, and are measured from the mean of the O atoms.", "The reference is the top of the path. Another route could be easier.", "The ideal field comes from the path's steepest slope of the energy against the polarisation, with the whole crystal turning over at once. Real crystals switch at far lower fields, by moving the walls between domains, if they don't break down first.", "The search went on to far references, which take a large shear, or a shift of over 1.2 Å for some atom or 0.56 Å as a root mean square.", "Of six far references that were found, DFT was given only the one that a learned potential, PET-OMat, chose after relaxing each itself. No value here is the potential's.", "The remaining notes are on the crystal's structure and ground state.", "The measured crystal that matches it was made under high pressure, and may be only metastable at normal pressure.", "In our tests on oxides of divalent Mn or Ni, the gap in r²SCAN with a U was mostly too narrow, by up to 1.8 eV.", "r²SCAN+U can choose the wrong magnetic order, or give one to a crystal that really has none."], "structure": {"cell": {"a": 7.526, "c": 7.628}, "sites": [["Ca", "2a", 0, 0, 0], ["Ca", "2b", 0.5, 0.5, 0.0525], ["Mn", "2c", 0, 0.5, 0.0225], ["Mn", "2c", 0, 0.5, 0.5809], ["Ti", "8f", 0.245, 0.2574, 0.285], ["O", "4d", 0.1943, 0, 0.7371], ["O", "4d", 0.2977, 0, 0.3314], ["O", "4e", 0.2093, 0.5, 0.2023], ["O", "4e", 0.3052, 0.5, 0.8063], ["O", "8f", 0.1975, 0.3026, 0.5208]], "relaxed_in": "r²SCAN+U (U = 1.7 eV on Mn and 1.4 eV on Ti)", "starting_structure": "a measured one from the Crystallography Open Database"}, "values": {"spontaneous_polarisation_μC_per_cm2": 31.9, "switching_barrier_upper_bound_meV_per_atom": 2.9, "polar_well_depth_upper_bound_meV_per_atom": 2.9, "ideal_switching_field_upper_bound_MV_per_cm": 2.1, "its_components_along_the_axes_μC_per_cm2": {"c": 31.9}, "quanta_between_branches_μC_per_cm2": {"c": 28.3}, "shifts_along_the_polarisation_Å": {"Ca1": 0.05, "Ca2": 0.05, "Mn1": 0.02, "Mn2": 0.47, "Ti": 0.12, "O1": 0.02, "O2": -0.02, "O3": -0.02, "O4": 0.01, "O5": 0.01}, "reference_band_gap_eV": 1.26, "reference_energy_above_the_crystal_meV_per_atom": 2.9, "reference_structure": {"space_group": "P4_2/nmc", "origin_choice": 2, "cell": {"a": 7.54, "c": 7.577}, "sites": [["Ca", "4d", 0.25, 0.25, 0.2233], ["Mn", "2a", 0.75, 0.25, 0.75], ["Mn", "2b", 0.75, 0.25, 0.25], ["Ti", "8e", 0, 0, 0], ["O", "8f", 0.0519, 0.9481, 0.25], ["O", "8g", 0.25, 0.055, 0.9653], ["O", "8g", 0.25, 0.543, 0.5648]]}}, "ground_state": {"method": "r²SCAN+U", "program": "dft", "energy_above_hull_meV_per_atom": 14, "magnetic_order": "antiferromagnetic"}, "notes_on_the_results": {"notes": ["The path has a gap at every point that was calculated.", "A far one, in space group Cmcm, lies 449 meV per atom above the crystal. It gives no polarisation, since it came out with no gap, or one under 0.15 eV, which in a magnet may be a failing of the calculation."]}, "run_times": {"this_property": ["r²SCAN+U relaxation, 3 runs (40 atoms, spin-polarised): from 25 s (3×3×3 k-mesh, 5 steps) to 2.5 min (90 k-points, 8 steps) on 16 vCPUs (AMD EPYC), summing to 4.2 min.", "r²SCAN+U single point, 2 runs (40 atoms, spin-polarised): 34 s (180 k-points) and 47 s (5×5×5 k-mesh) on 16 vCPUs (AMD EPYC).", "r²SCAN+U single point with band energies, 2 runs (40 atoms, 5×5×5 k-mesh, spin-polarised): 51 s (bands at 6 k-points) and 64 s (bands at 25 k-points) on 16 vCPUs (AMD EPYC).", "r²SCAN+U single point with Berry-phase polarisation, 6 runs (40 atoms, 4×4×4 k-mesh, spin-polarised): 2.8 to 4.6 min each on 16 vCPUs (AMD EPYC), summing to 22 min.", "The learned potential PET-OMat, screening of polarisation-switching paths (40 atoms, 6 paths): 75 s on 4 vCPUs (Intel Xeon).", "Together these used 7.9 vCPU-hours."]}}